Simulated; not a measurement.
{"formula": "RhCu8", "space_group": "I4/mmm", "property": "electric field gradients and quadrupole couplings", "method": {"name": "r²SCAN", "program": "dft", "known_error": "In our tests on 74 crystals, 83 quadrupole couplings of various elements lay typically 10% from the measured ones, and within 25% four times in five, though small ones can be far off."}, "notes": ["The gradients are for atoms at rest. Vzz is the tensor's principal value of largest size. A coupling is the size of eQVzz/h, for the isotope's tabulated quadrupole moment Q (Stone, IAEA, INDC(NDS)-0833, 2021). A site's number counts its element's sites in the structure's order."], "caution": "Some of these results are doubtful; see the notes after them.", "structure": {"cell": {"a": 7.619, "c": 3.643}, "sites": [["Rh", "2a", 0, 0, 0], ["Cu", "8h", 0.3306, 0.3306, 0], ["Cu", "8i", 0.336, 0, 0]], "relaxed_in": "r²SCAN", "starting_structure": "a calculated one from the Alexandria database"}, "values": {"sites": {"Rh": {"Vzz_1e21_V_per_m2": 0.92, "asymmetry": 0.0}, "Cu1": {"Vzz_1e21_V_per_m2": 2.18, "asymmetry": 0.41, "Vzz_axis": "at right angles to c", "isotope": "63Cu", "quadrupole_coupling_size_MHz": 11.6, "highest_NQR_line_MHz": 5.95}, "Cu2": {"Vzz_1e21_V_per_m2": -1.3, "asymmetry": 0.33, "Vzz_axis": "at right angles to c (along its bonds to Cu and Rh)", "isotope": "63Cu", "quadrupole_coupling_size_MHz": 6.93, "highest_NQR_line_MHz": 3.53}}}, "ground_state": {"method": "r²SCAN", "program": "dft", "energy_above_hull_meV_per_atom": 7, "magnetic_order": "none"}, "notes_on_the_results": {"notes": ["By Löwdin's projections, Cu1's d orbitals hold 9.78 electrons, and dxy + dx²−y² − (dxz + dyz)/2 − dz² is −0.01, with z along the axis of Vzz; Cu2's d orbitals hold 9.79 electrons, and dxy + dx²−y² − (dxz + dyz)/2 − dz² is +0.02, with z along the axis of Vzz. These counts move charge from anions to cations, so they compare only between sites with like neighbours, and to about 0.03 electron. A positive imbalance makes Vzz more positive, but uneven p orbitals, which aren't counted, often outweigh it.", "At Rh, a coarser mesh of k-points may change the gradient by up to a quarter, or by 0.04 × 10²¹ V/m² where it is small."]}, "run_times": {"this_property": ["r²SCAN single point with electric field gradients, 2 runs (9 atoms): 14 s (2,187 k-points) and 21 s (3,993 k-points) on 16 vCPUs (AMD EPYC).", "r²SCAN single point (9 atoms, 1,029 k-points): 34 s on 4 vCPUs (AMD EPYC).", "Together these used 12 vCPU-minutes."]}}